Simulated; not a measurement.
{"formula": "CaFeIrP2", "space_group": "I-4m2", "property": "magnetic moments under pressure", "method": {"name": "r²SCAN, from cells of slightly less and more volume with the shape and atoms relaxed, at 0 K", "program": "dft", "known_error": "In our tests of r²SCAN on three strongly magnetic metals, the net moment's fall with pressure was within 12% of the measured one in two of them, but three times too small in YFe₂, and in 29 crystals whose d ln m/d ln V was 1 or more, another meta-GGA found no magnetic order in half, and typically differed by a factor of two in the rest."}, "notes": ["The values leave out spin–orbit coupling.", "The remaining notes are on the crystal's structure and ground state.", "r²SCAN puts the magnetic metals Cr, Fe and Co too low in energy beside many of their compounds, so one that has been made can seem unstable, most of all where that element is among its competing phases.", "r²SCAN can give a metal moments that are too large, or that the real one lacks, and can choose the wrong order."], "structure": {"cell": {"a": 4.014, "c": 9.74}, "sites": [["Ca", "2a", 0, 0, 0], ["Fe", "2c", 0, 0.5, 0.25], ["Ir", "2d", 0, 0.5, 0.75], ["P", "4e", 0, 0, 0.3695]], "relaxed_in": "r²SCAN", "starting_structure": "a calculated one from the Alexandria database"}, "values": {"log_moment_slope_with_log_volume": 1.17, "hydrostatic_bulk_modulus_GPa": 74.8}, "ground_state": {"method": "r²SCAN", "program": "dft", "energy_above_hull_meV_per_atom": 81, "magnetic_order": "antiferromagnetic"}, "notes_on_the_results": {"notes": ["With 2% less and more volume (steps of 0.02 in ln V), and the shape and atoms relaxed, in the same magnetic order, the pressure changes by +1.74 and −1.25 GPa, which is a bulk modulus of 74.8 GPa. Each 1% of volume changes a by 0.16% and c by 0.68%.", "The integral of the spin density's size, which is 0.52 μB per atom, changes by −2.59% when squeezed and by +2.07% when stretched, so d ln m/d ln V is 1.17."]}, "run_times": {"this_property": ["r²SCAN relaxation in a fixed cell, 8 runs (10 atoms, 576 k-points, spin-polarised): from 19 s (2 steps) to 71 s (3 steps) on 16 vCPUs, summing to 4.7 min."]}}